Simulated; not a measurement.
{"formula": "Ba3In2O6", "space_group": "I4/mmm", "property": "band gap under pressure", "method": {"name": "r²SCAN, from cells of slightly less and more volume with the shape and atoms relaxed, at 0 K", "program": "dft", "known_error": "In our tests of r²SCAN on nine mostly stiff crystals without moments, the gap's dE/d ln V was on average 1.0 eV from the measured one and its dE/dP 7 meV per GPa, though a soft crystal's error per GPa can be many times that."}, "notes": ["The remaining notes are on the crystal's structure and ground state.", "The gap of an oxide of Zn, Cd, In or tetravalent Sn in r²SCAN is often half the real one."], "caution": "Some of these results are doubtful; see the notes after them.", "structure": {"cell": {"a": 4.203, "c": 21.652}, "sites": [["Ba", "2a", 0, 0, 0], ["Ba", "4e", 0, 0, 0.1831], ["In", "4e", 0, 0, 0.3977], ["O", "4e", 0, 0, 0.3016], ["O", "8g", 0, 0.5, 0.084]], "relaxed_in": "r²SCAN", "starting_structure": "a measured one from the Crystallography Open Database"}, "values": {"gap_slope_with_pressure_meV_per_GPa": 16.0, "gap_slope_with_log_volume_eV": -1.6, "least_direct_gap_slope_with_log_volume_eV": null, "hydrostatic_bulk_modulus_GPa": 100}, "ground_state": {"method": "r²SCAN", "program": "dft", "energy_above_hull_meV_per_atom": 0, "band_gap_eV": 1.36, "magnetic_order": "none"}, "notes_on_the_results": {"notes": ["With 2% less and more volume (steps of 0.02 in ln V), and the shape and atoms relaxed, the pressure changes by +2.09 and −1.91 GPa, which is a bulk modulus of 100 GPa. Each 1% of volume changes a by 0.30% and c by 0.41%.", "The r²SCAN gap changes by +31 meV when squeezed and by −33 meV when stretched, so dE/d ln V is −1.60 eV and dE/dP is 16.0 meV per GPa.", "The least direct gap changes by +46 meV when squeezed and by −61 meV when stretched. Those make no single slope. The squeezed side alone gives a dE/d ln V of −2.28 eV and the stretched side −3.05, and neither counts as a result."]}, "run_times": {"this_property": ["r²SCAN relaxation in a fixed cell, 5 runs (11 atoms, 243 k-points): from 6 s (1 step) to 22 s (4 steps) on 16 vCPUs, summing to 67 s.", "r²SCAN single point with band energies, 3 runs (11 atoms, 64 k-points, bands at 27 k-points): 12 to 14 s each on 4 vCPUs (AMD EPYC), summing to 39 s.", "Together these used 20 vCPU-minutes."]}}